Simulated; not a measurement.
{"material": "amorphous SiO₂/largely crystalline HfO₂ with an oxide layer of 75% Mo and 25% Ge", "family": "dipole layers between amorphous silica and largely crystalline hafnia", "design": {"dopant": "Ge", "codopant": "Mo", "share": 75}, "added_cations_1e14_per_cm2": {"Ge": 1.81, "Mo": 5.44}, "method": "Learned potentials made this structure. NEP89 quenched the two films, and PET-MAD relaxed them, and then, with every mass set to 25 u, melted the middle of the stack at 5000 K, held it at 3200 K for 4.5 ps, cooled it to 1400 K in 9 ps and then to 100 K, and relaxed it. r²SCAN at 500 eV (PAW, Γ point, dipole correction) then relaxed it for up to 12 steps, towards 0.12 eV/Å. Atoms tagged 0 stayed where the potentials put them, and those tagged 2 moved as one body. The undoped stacks' and crystalline oxides' values were calculated beforehand in the DFT code, with the same PAW files. A threshold shift is the vacuum step of a blank, which is the same stack with a layer of HfO₂, less this stack's.", "check_against_measurements": "This method missed its check: for six elements, differences between mean shifts were 0.32 V off, where 0.25 was allowed and predicting no change gives 0.44. That supports a large change's direction, and not its size. The other quantities are unchecked. No measured shift was compared for Ge. No measured shift was compared for Mo.", "limits": "There is no silicon channel, gate metal or fixed charge, and the layer was put at the interface by hand. The potentials have no explicit long-range electrostatics. PET-MAD's energies favour large dipoles more than r²SCAN's do, so it probably exaggerates differences between layers. The slab's free faces can set its gap. The melt's height is fixed by an assumed volume for each oxide, which the added thickness mostly repeats.", "note": "This is one small glass. Its step scatters from glass to glass by 0.6 to 1.2 V, depending on the layer, so only the mean of many is a prediction. A state's shares are as the DFT code divides it among the atoms, and another division would give other shares.", "zero_of_the_shifts": "The blank only adds HfO₂ to HfO₂, which should shift nothing, yet its vacuum step lies 0.26 ± 0.05 V from that of the stack with no layer, for an unknown cause. So the zero of these shifts is unsure by about that much, and those from the blank were mostly more negative than the measured ones. This layer's mean shift is negative from the blank and positive from the stack with no layer, so the calculation doesn't show which way it moves a threshold.", "threshold_shift_of_all_cells_V": {"mean": -0.179, "standard_error": 0.084, "cells": 123, "mean_from_the_stack_with_no_layer": 0.086}, "r2SCAN": {"vacuum_step_hafnia_less_silica_eV": -1.22, "slab_gap_eV": 1.412, "highest_filled_state_shares": {"O": 0.95, "Si": 0.0, "Hf": 0.05, "Ge": 0.0, "Mo": 0.0}, "lowest_empty_state_shares": {"O": 0.36, "Si": 0.01, "Hf": 0.01, "Ge": 0.0, "Mo": 0.62}, "threshold_shift_V": -1.166, "largest_force_left_eV_per_angstrom": 0.095, "dopants": {"Ge": {"effective_coordination_number": 3.95, "oxygen_bond_angstrom": 1.742, "share_of_its_oxygens_on_Si": 0.29, "share_of_its_oxygens_on_Hf": 0.29}, "Mo": {"effective_coordination_number": 4.19, "oxygen_bond_angstrom": 1.817, "share_of_its_oxygens_on_Si": 0.19, "share_of_its_oxygens_on_Hf": 0.44}}, "Si_O_Si_bridges": 43, "oxygens_on_one_Si": 10, "O_O_bonds": 0}, "structure_from_the_learned_potentials": {"cell_angstrom": [10.5, 10.5, 31.0], "elements": "O Si Si Si O O O Si O O O Si Si O Si O Si Si Si O Si O O Si O O O Si Si O O O O O Si O O Si O O Si O O O O Si O O Si O O O O Si O Si O O O Si Si O O Si O O O O O O O O Hf O O Hf O O O O Hf O O Hf Hf O Hf O O O Hf O Hf O O O O O Hf O Hf O O O Hf O O Hf O O Hf Hf O O Hf O O O O Hf Hf O O O O Hf O Hf O O Hf O O O Hf O O O Hf O Hf O O Hf O O O O O Ge Mo O O Mo O O Ge O O O O Mo O O Mo O O O Mo O O O O Mo", "tags": "111000111110010001101110010110011100010110000011001010110000011100100001212122111212211222111112212121112212111121222211221111222212112222221121111111111111111111111111111111", "positions_angstrom": [[5.41, 2.886, 12.359], [6.328, 4.182, 12.807], [6.69, 6.994, 9.407], [1.159, 3.825, 6.276], [6.919, 7.622, 6.292], [6.469, 1.469, 6.513], [9.885, 4.412, 10.274], [1.98, 5.28, 16.876], [9.482, 1.575, 13.026], [7.702, 0.623, 11.424], [3.921, 9.456, 11.889], [8.874, 3.632, 6.602], [10.361, 4.846, 8.777], [10.18, 7.17, 19.792], [3.841, 4.795, 6.08], [1.033, 4.197, 7.863], [7.846, 0.888, 7.191], [7.275, 1.44, 10.098], [3.336, 10.233, 10.552], [4.77, 3.497, 5.681], [8.26, 4.357, 10.559], [10.129, 0.653, 10.72], [2.492, 8.172, 13.932], [8.081, 8.376, 7.176], [1.217, 0.791, 8.513], [0.216, 7.151, 13.49], [1.856, 8.238, 7.694], [3.875, 8.788, 13.362], [0.612, 10.382, 9.722], [8.982, 2.022, 6.895], [10.392, 9.069, 9.145], [7.83, 4.217, 12.119], [5.839, 7.587, 10.657], [4.338, 9.729, 14.674], [2.26, 1.358, 7.41], [3.602, 4.779, 7.679], [3.718, 9.927, 8.903], [9.185, 0.32, 12.013], [2.317, 4.683, 5.488], [7.787, 2.957, 9.932], [4.65, 2.354, 11.026], [7.567, 8.204, 8.735], [1.594, 2.268, 6.261], [10.159, 4.002, 5.65], [4.715, 6.122, 5.758], [6.066, 3.047, 6.564], [5.576, 5.468, 12.17], [5.671, 1.465, 10.144], [0.318, 7.854, 8.169], [0.245, 6.421, 8.943], [1.801, 9.795, 10.631], [8.157, 9.908, 6.634], [3.404, 4.631, 17.246], [4.162, 3.597, 8.621], [0.878, 4.088, 16.774], [5.987, 7.018, 12.161], [7.372, 3.883, 6.04], [3.384, 2.216, 8.222], [7.768, 0.681, 8.776], [3.17, 9.232, 7.527], [5.41, 7.195, 6.768], [4.148, 3.702, 10.223], [7.548, 5.704, 9.929], [1.326, 7.312, 14.686], [5.585, 6.609, 8.283], [2.811, 0.039, 6.634], [3.418, 1.297, 11.058], [9.612, 7.793, 7.048], [8.996, 4.578, 7.924], [4.389, 8.449, 6.836], [5.712, 3.369, 8.136], [5.058, 7.703, 13.276], [4.195, 0.077, 25.084], [3.623, 9.57, 17.448], [5.667, 0.078, 23.699], [5.766, 5.301, 20.286], [2.902, 8.834, 25.456], [8.187, 7.076, 23.504], [8.832, 9.018, 17.782], [9.331, 0.389, 15.516], [0.48, 1.911, 20.097], [8.19, 3.577, 23.506], [1.8, 9.041, 21.784], [4.195, 3.578, 25.086], [6.779, 5.33, 23.99], [1.733, 5.155, 21.699], [8.494, 7.056, 21.421], [5.662, 7.078, 23.697], [0.096, 1.827, 25.507], [0.095, 8.829, 25.509], [7.818, 4.72, 15.835], [7.118, 5.364, 21.865], [8.473, 3.613, 21.414], [7.053, 1.879, 21.869], [4.597, 3.752, 19.557], [2.942, 0.078, 23.498], [5.343, 8.826, 25.512], [1.955, 0.263, 19.742], [9.447, 3.577, 25.087], [6.918, 0.164, 19.981], [1.528, 5.332, 23.985], [9.854, 0.13, 19.954], [1.763, 1.842, 21.801], [0.972, 2.096, 14.987], [1.532, 1.829, 23.983], [0.411, 7.081, 23.694], [4.314, 1.806, 21.265], [6.782, 1.828, 23.992], [5.986, 8.984, 18.256], [9.843, 3.6, 19.77], [0.479, 9.039, 20.328], [5.914, 1.968, 20.053], [5.667, 3.578, 23.7], [5.269, 7.597, 16.124], [1.531, 8.83, 23.982], [0.416, 0.079, 23.693], [0.093, 5.329, 25.509], [5.34, 5.329, 25.512], [9.608, 5.359, 21.521], [3.196, 3.668, 21.296], [9.445, 7.078, 25.086], [8.193, 0.072, 23.506], [0.996, 8.956, 18.28], [6.933, 8.733, 21.71], [4.658, 2.752, 15.619], [8.338, 0.152, 21.392], [2.94, 3.58, 23.502], [9.45, 0.075, 25.086], [8.153, 5.33, 25.46], [8.156, 1.83, 25.461], [0.604, 5.163, 20.085], [2.9, 5.334, 25.456], [1.472, 10.209, 16.011], [9.554, 1.88, 21.607], [6.78, 8.828, 23.99], [2.935, 7.087, 23.5], [0.414, 3.58, 23.694], [2.903, 1.831, 25.455], [4.192, 7.08, 25.085], [5.343, 1.828, 25.512], [3.069, 0.183, 21.446], [2.847, 1.761, 17.244], [8.153, 8.827, 25.462], [10.048, 7.314, 17.606], [8.245, 8.555, 15.046], [8.159, 1.262, 17.839], [9.312, 9.37, 12.7], [1.285, 6.125, 18.11], [8.792, 5.922, 17.178], [1.321, 2.44, 16.677], [4.755, 3.246, 17.214], [6.5, 4.35, 14.377], [8.867, 3.124, 15.476], [5.046, 9.237, 16.321], [6.532, 10.347, 16.122], [2.072, 6.046, 15.431], [9.776, 1.907, 14.668], [7.557, 7.326, 12.501], [4.51, 5.079, 21.708], [4.556, 9.578, 20.657], [4.772, 7.145, 19.848], [5.875, 8.544, 19.966], [9.466, 8.844, 21.669], [0.388, 7.85, 15.893], [1.943, 10.397, 17.602], [7.226, 7.024, 19.853], [6.24, 4.292, 17.171], [1.842, 3.512, 19.728], [8.889, 7.675, 13.734], [0.483, 1.39, 17.873], [8.615, 6.058, 14.499], [7.081, 3.631, 19.953], [5.36, 1.75, 18.072], [8.23, 10.413, 16.853]]}, "structure_after_r2SCAN": {"cell_angstrom": [10.5, 10.5, 31.0], "elements": "O Si Si Si O O O Si O O O Si Si O Si O Si Si Si O Si O O Si O O O Si Si O O O O O Si O O Si O O Si O O O O Si O O Si O O O O Si O Si O O O Si Si O O Si O O O O O O O O Hf O O Hf O O O O Hf O O Hf Hf O Hf O O O Hf O Hf O O O O O Hf O Hf O O O Hf O O Hf O O Hf Hf O O Hf O O O O Hf Hf O O O O Hf O Hf O O Hf O O O Hf O O O Hf O Hf O O Hf O O O O O Ge Mo O O Mo O O Ge O O O O Mo O O Mo O O O Mo O O O O Mo", "tags": "111000111110010001101110010110011100010110000011001010110000011100100001212122111212211222111112212121112212111121222211221111222212112222221121111111111111111111111111111111", "positions_angstrom": [[5.464, 2.968, 12.364], [6.453, 4.214, 12.824], [6.7, 6.989, 9.397], [1.159, 3.825, 6.276], [6.919, 7.622, 6.292], [6.469, 1.469, 6.513], [9.915, 4.402, 10.27], [2.267, 5.596, 16.601], [9.547, 1.714, 12.967], [7.721, 0.701, 11.436], [4.123, 9.566, 11.719], [8.874, 3.632, 6.602], [10.361, 4.846, 8.777], [10.566, 7.563, 19.569], [3.841, 4.795, 6.08], [1.033, 4.197, 7.863], [7.846, 0.888, 7.191], [7.28, 1.467, 10.082], [3.36, 10.332, 10.499], [4.77, 3.497, 5.681], [8.288, 4.36, 10.508], [10.137, 0.698, 10.677], [2.568, 8.496, 13.678], [8.081, 8.376, 7.176], [1.217, 0.791, 8.513], [0.338, 7.32, 13.3], [1.856, 8.238, 7.694], [4.015, 8.987, 13.21], [0.623, 10.382, 9.719], [8.982, 2.022, 6.895], [10.392, 9.069, 9.145], [7.899, 4.219, 12.061], [5.889, 7.574, 10.67], [4.469, 10.006, 14.462], [2.26, 1.358, 7.41], [3.602, 4.779, 7.679], [3.718, 9.927, 8.903], [9.22, 0.445, 11.994], [2.317, 4.683, 5.488], [7.804, 2.97, 9.871], [4.675, 2.422, 11.048], [7.567, 8.204, 8.735], [1.594, 2.268, 6.261], [10.159, 4.002, 5.65], [4.715, 6.122, 5.758], [6.066, 3.047, 6.564], [5.691, 5.548, 12.314], [5.676, 1.504, 10.166], [0.318, 7.854, 8.169], [0.245, 6.421, 8.943], [1.831, 9.862, 10.652], [8.157, 9.908, 6.634], [3.704, 4.976, 16.942], [4.162, 3.597, 8.621], [1.173, 4.403, 16.449], [6.084, 7.094, 12.195], [7.372, 3.883, 6.04], [3.384, 2.216, 8.222], [7.768, 0.681, 8.776], [3.17, 9.232, 7.527], [5.41, 7.195, 6.768], [4.176, 3.752, 10.219], [7.571, 5.706, 9.9], [1.472, 7.584, 14.443], [5.585, 6.609, 8.283], [2.811, 0.039, 6.634], [3.415, 1.389, 11.052], [9.612, 7.793, 7.048], [8.996, 4.578, 7.924], [4.389, 8.449, 6.836], [5.712, 3.369, 8.136], [5.135, 7.844, 13.252], [4.557, 0.539, 24.797], [4.047, 10.117, 17.323], [6.03, 0.54, 23.412], [6.129, 5.783, 19.937], [3.265, 9.297, 25.169], [8.55, 7.538, 23.217], [9.242, 9.317, 17.728], [9.541, 0.466, 15.441], [0.87, 2.337, 19.852], [8.553, 4.039, 23.218], [2.163, 9.494, 21.511], [4.557, 4.04, 24.799], [7.141, 5.792, 23.703], [2.114, 5.591, 21.426], [8.881, 7.477, 21.144], [6.024, 7.541, 23.409], [0.458, 2.289, 25.22], [0.458, 9.291, 25.222], [8.146, 4.849, 15.77], [7.47, 5.84, 21.539], [8.83, 4.059, 21.128], [7.436, 2.349, 21.581], [4.955, 4.167, 19.303], [3.304, 0.54, 23.211], [5.705, 9.288, 25.225], [2.33, 0.673, 19.478], [9.809, 4.039, 24.8], [7.282, 0.588, 19.771], [1.891, 5.794, 23.698], [10.242, 0.57, 19.701], [2.14, 2.262, 21.522], [1.17, 2.267, 14.745], [1.894, 2.292, 23.696], [0.773, 7.543, 23.407], [4.689, 2.25, 21.03], [7.144, 2.29, 23.705], [6.621, 9.582, 17.85], [10.213, 4.012, 19.505], [0.844, 9.462, 20.067], [6.263, 2.427, 19.806], [6.029, 4.041, 23.412], [5.529, 8.02, 16.015], [1.894, 9.292, 23.695], [0.778, 0.541, 23.406], [0.456, 5.791, 25.222], [5.703, 5.791, 25.225], [9.98, 5.777, 21.275], [3.587, 4.13, 21.022], [9.807, 7.54, 24.799], [8.555, 0.534, 23.219], [1.414, 9.278, 18.032], [7.264, 9.156, 21.394], [5.004, 3.03, 15.4], [8.745, 0.617, 21.132], [3.302, 4.042, 23.215], [9.812, 0.538, 24.798], [8.516, 5.792, 25.173], [8.518, 2.292, 25.174], [0.971, 5.572, 19.837], [3.262, 5.796, 25.168], [1.915, 10.486, 15.759], [9.938, 2.331, 21.352], [7.143, 9.29, 23.702], [3.298, 7.549, 23.213], [0.777, 4.042, 23.407], [3.266, 2.293, 25.168], [4.554, 7.542, 24.798], [5.706, 2.29, 25.225], [3.46, 0.607, 21.165], [3.157, 2.181, 16.968], [8.516, 9.289, 25.175], [10.318, 7.599, 17.403], [8.39, 8.611, 15.092], [8.358, 1.465, 17.614], [9.373, 9.522, 12.726], [1.588, 6.44, 17.84], [9.138, 6.139, 17.044], [1.619, 2.758, 16.365], [5.013, 3.555, 16.986], [6.826, 4.339, 14.36], [9.182, 3.224, 15.508], [5.327, 9.675, 16.063], [6.787, 10.692, 15.63], [2.308, 6.377, 15.172], [9.955, 1.985, 14.599], [7.639, 7.472, 12.524], [4.859, 5.619, 21.342], [4.944, 10.021, 20.295], [5.25, 7.682, 19.357], [6.351, 9.071, 19.64], [9.822, 9.285, 21.394], [0.58, 8.163, 15.66], [2.27, 10.747, 17.372], [7.661, 7.533, 19.535], [6.495, 4.622, 17.014], [2.224, 3.931, 19.466], [9.023, 7.82, 13.706], [0.843, 1.694, 17.597], [8.846, 6.156, 14.393], [7.441, 4.082, 19.66], [5.638, 2.082, 17.877], [8.354, 10.534, 16.757]]}, "run_times": ["melt and quench of 2 cells with the learned potential PET-MAD, 64 runs (174 atoms): 3,781 to 7,024 s each on 4 vCPUs (AMD EPYC, Intel Xeon).", "r²SCAN relaxation, 128 runs (174 atoms): 132 to 1,080 s each on 16 vCPUs (AMD EPYC, Intel Xeon).", "HSE06 single point, 3 runs (174 atoms): 662 to 1,084 s each on 16 vCPUs (AMD EPYC, Intel Xeon)."]}